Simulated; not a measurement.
{"formula": "Mn3Pd5", "space_group": "Cmmm", "property": "core-level shift in X-ray photoemission", "of": {"line": "Pd 3d", "reference": "palladium, in space group 225"}, "method": {"name": "r²SCAN without spin–orbit coupling, with a core electron lifted to the Fermi level on one atom in a supercell of 32 atoms, and the valence electrons relaxed (ΔSCF). Our own script subtracts the reference crystal's result", "program": "VASP 6.6.1", "known_error": "Our only tests on magnets were ten lines of Fe, Co, Ni, NiO, Co₃Sn₂S₂, CuBi₂O₄ and VN (to which r²SCAN gives moments), of which divalent Cu's lay 1.5 eV below the measured one, and the others from 0.7 below to 0.4 above, while in ionic oxides without moments most lines were about 1 eV too high."}, "notes": ["The sites of Pd are numbered as the structure lists them, and a value without a site is the mean over its atoms.", "A positive shift is a higher binding energy than the reference's. The initial-state part is from the level's depth in the ground state, and the screening part is positive where the hole is screened less well than in the reference. Satellites, vibrations and surfaces are left out.", "The level's depth is from the crystal's own cell, and the screening part from two runs of the supercell with the same settings, with the hole and without. There the hole's atom is a species of its own, and the others may have softer PAW files.", "The reference was calculated at its measured structure.", "The remaining notes are on the crystal's structure and ground state.", "r²SCAN can give a metal moments that are too large, or that the real one lacks, and can choose the wrong order.", "r²SCAN's large moments on Mn made several metals' volumes over 5% too large in our tests."], "structure": {"cell": {"a": 7.447, "b": 7.966, "c": 4.001}, "sites": [["Mn", "2a", 0, 0, 0], ["Mn", "4j", 0, 0.2669, 0.5], ["Pd", "2b", 0.5, 0, 0], ["Pd", "4e", 0.25, 0.25, 0], ["Pd", "4h", 0.2323, 0, 0.5]], "relaxed_in": "r²SCAN", "starting_structure": "a calculated one from the Materials Project"}, "values": {"binding_energy_from_the_fermi_level_eV": 335.8, "binding_energy_shift_eV": 0.72, "initial_state_part_eV": 0.12, "screening_part_eV": 0.59, "binding_energy_from_the_fermi_level_by_site_eV": {"Pd1": 335.56, "Pd2": 335.83, "Pd3": 335.88}, "binding_energy_shift_by_site_eV": {"Pd1": 0.48, "Pd2": 0.75, "Pd3": 0.8}, "initial_state_part_by_site_eV": {"Pd1": -0.06, "Pd2": 0.16, "Pd3": 0.18}, "screening_part_by_site_eV": {"Pd1": 0.54, "Pd2": 0.59, "Pd3": 0.62}, "counted_from": "the Fermi level", "reference_counted_from": "the Fermi level"}, "ground_state": {"method": "r²SCAN", "program": "our DFT code", "energy_above_hull_meV_per_atom": 2, "magnetic_order": "ferrimagnetic"}, "notes_on_the_results": {"notes": ["The spins were started in the crystal's ferrimagnetic order. The reference, palladium, is calculated with no moments allowed, so any shift includes what the moments themselves do."]}, "run_times": {"this_property": ["VASP, r²SCAN ground state with its core levels, 2 runs: 15 s (1 atom, 24×24×24 k-mesh) and 7.5 min (8 atoms, 800 k-points, spin-polarised) on 16 vCPUs.", "VASP, r²SCAN ΔSCF core-level binding energy from a ground state and a core-hole run, 4 runs (4×4×4 k-mesh): from 4.9 min (27 atoms) to 27 min (32 atoms, spin-polarised) on 16 vCPUs (AMD EPYC), summing to 79 min.", "Together these used 23 vCPU-hours.", "Its runs, timed or not, include those on its reference."]}}